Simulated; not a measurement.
{"step": "O–H → H on another O, sought towards the channel's middle, in a cell of charge +1", "site": "one of the stack's own O atoms", "place": "3.1 Å into the amorphous SiO₂ from interface 2, β-Ga₂O₃(-201) over amorphous SiO₂", "stack": "amorphous SiO₂ on β-Ga₂O₃(-201)", "series": ["a proton's hop in amorphous SiO₂, towards the channel's middle, in a stack of amorphous SiO₂ on β-Ga₂O₃(-201), by its depth at interface 2, β-Ga₂O₃(-201) over amorphous SiO₂"], "model": "The clean cell has 249 atoms and is 10.6 × 10.6 Å in the plane. It repeats 14 Å of β-Ga₂O₃ and 13 Å of amorphous SiO₂, with no vacuum. The periodic stack has 14 Å of β-Ga₂O₃(-201), at its own lattice, and 13 Å of amorphous SiO₂, with two abrupt interfaces and no hydrogen. The glass was melted and quenched between the crystal's faces, with springs to keep the crystal whole, on the learned potential NEP89, and then annealed on the learned potential PET-MAD, while a restraint kept the layers from polarising along the normal. This one was chosen from 8 that r²SCAN relaxed, by their energies, gaps, built-in fields and odd coordinations. r²SCAN aged it by keeping whichever of 210 local disturbances lowered it, and relaxed its atoms and its period. In r²SCAN its highest filled orbital is a tail state, mostly on one O atom. It is one model of many possible local structures. In HSE06 the clean stack has filled states on O up to 0.4 eV over the crystal's valence edge, which can take a hole from a defect.", "method": "Plane-wave PAW DFT in our DFT code, with waves that fade out about a cutoff of 510 eV and end at 561, the one k-point (¼, ¼, ¼) and 0.01 eV of Gaussian smearing. A model of springs sketched routes for this step, with its possible partners and the sides from which they meet. A learned potential followed those, and proposed 4 routes. The meta-GGA r²SCAN took a single point at each one's top, and relaxed the ends of the lowest 2, with all atoms free in a fixed lattice. It ran a climbing-image nudged elastic band of five inner images on 2 of them, and the one with about the lowest top is given, with a preference for the named bonds and for low ends. The screened hybrid HSE06 then relaxed that route's ends and band again. The values in the double range-separated hybrid HISS are single points on HSE06's structures. A charge's periodic images are removed by this study's own solution of Komsa and Pasquarello's model for layered dielectrics. A band edge is the bulk's in the same functional, lined up by the potential in its layer. Every functional's start, top and end were solved with a search for lower electronic states. This is one step at one site of one model, and another mechanism can be lower. The energies have no vibrations, tunnelling or temperature.", "known_errors": "Against 10 measured activation energies of H₂'s reaction with dangling bonds and of the H's loss, with zero-point terms, HSE06 was 0.35 eV off on average (16% of their size). That missed our marks, but beat predicting no change between like cases. The others' mean misses were: HISS 0.36 eV (17%), r²SCAN 0.39 eV (18%). At the Si and Ge of a channel, its barriers counted from H₂ in the gas were on average 0.33 eV too low (21%), and its energies to free an H atom 0.48 eV too high (18%). Some of the measured barriers count from H₂ dissolved in the oxide, which could move that first error by 0.1 eV (6%) either way. Those are all in Si, SiGe, SiC or SiO₂, and no other material's, passivant's or step's energy was checked. In 162 cases drawn at random, a wider search from another seed found a top over 0.1 eV lower in r²SCAN for 11, by up to 1.05 eV (65% of its barrier). In 124 cases, VASP's r²SCAN barrier on the same structures differed by 0.01 eV on average (0.9%).", "conventions": "The reaction energy is the end's less the start's. Each is this route's own local minimum, with the reactants or the products side by side, and their lowest form can lie well under it. Atoms keep their numbers in the clean stack, but for added ones and the site's own H, which follow those, and z runs across the layers. Each near atom is given in one periodic image, so a bond may cross the cell's edge. An IAO charge is an atom's charge in our DFT code's intrinsic atomic orbitals. This thin cell's gap is wider than the bulk's, so it can hold a carrier on atoms that it would leave in a thick layer.", "bonds_in_HSE06": {"broken": ["O208–H250"], "formed": ["O244–H250"]}, "barrier_eV": {"HSE06": 0.34, "HISS": 0.41, "r²SCAN": 0.31}, "reverse_barrier_eV": {"HSE06": 1.05, "HISS": 1.11, "r²SCAN": 0.99}, "reaction_energy_eV": {"HSE06": -0.71, "HISS": -0.69, "r²SCAN": -0.68}, "agreement_of_the_functionals": {"spread_of_the_barrier": "0.10 eV, or 29% of HSE06's barrier", "all_give_the_reaction_energy_one_sign": true}, "paths": {"HSE06": {"distance_along_it_angstrom": [0.0, 0.79, 1.66, 2.63, 3.65, 4.82, 5.78], "uncorrected_energy_eV": [0.0, 0.11, 0.33, -0.43, -0.51, -0.63, -0.69], "lengths_angstrom": {"O208–H250": [1.03, 0.98, 1.14, 2.11, 2.89, 3.86, 4.41], "O244–H250": [2.86, 2.28, 1.38, 0.97, 0.96, 0.96, 0.96]}}, "r²SCAN": {"distance_along_it_angstrom": [0.0, 0.88, 1.64, 2.67, 3.64, 4.86, 5.81], "uncorrected_energy_eV": [0.0, 0.11, 0.31, -0.43, -0.49, -0.6, -0.65], "lengths_angstrom": {"O208–H250": [1.03, 0.98, 1.15, 2.17, 2.92, 3.85, 4.43], "O244–H250": [2.82, 2.17, 1.38, 0.98, 0.97, 0.97, 0.97]}}}, "hydrogen's_vibrations_in_r²SCAN": {"moving_atoms_with_all_others_held": ["H250"], "harmonic_modes_per_cm": {"start": [885, 1357, 2447], "top": ["634i", 1237, 1648], "end": [376, 983, 3659]}, "zero_point_energy_to_add_eV": {"barrier": {"H": -0.112, "D": -0.079}, "reverse_barrier": {"H": -0.132, "D": -0.094}, "reaction_energy": {"H": 0.02, "D": 0.014}}}, "rates": {"about": "Estimates as (kT/h) exp(−barrier/kT), with any zero-point term above, and with no entropy or tunnelling. They are for atoms that already lie as at that end, so the supply of a reactant isn't in them. A barrier under 0.15 eV has none, nor has a path with no top between its ends, or an end that is held or that lies over a dip. The isotope ratio is from the harmonic partition functions of the modes above. An error of 0.1 eV is a factor of 18 at 125 °C, and of 6 at 400 °C.", "forward at 125 °C": {"log10_per_second": {"HSE06": 10.0, "HISS": 9.1, "r²SCAN": 10.4}, "spread_in_decades": 1.3, "rate_over_that_with_D_for_every_moving_H": 2.7}, "forward at 400 °C": {"log10_per_second": {"HSE06": 11.4, "HISS": 10.9, "r²SCAN": 11.7}, "spread_in_decades": 0.8, "rate_over_that_with_D_for_every_moving_H": 1.9}, "reverse at 125 °C": {"log10_per_second": {"HSE06": 1.3, "HISS": 0.5, "r²SCAN": 2.1}, "spread_in_decades": 1.6, "rate_over_that_with_D_for_every_moving_H": 3.8}, "reverse at 400 °C": {"log10_per_second": {"HSE06": 6.3, "HISS": 5.8, "r²SCAN": 6.7}, "spread_in_decades": 0.9, "rate_over_that_with_D_for_every_moving_H": 2.4}}, "electrons_in_HSE06": {"gap of β-Ga₂O₃, eV": 4.19, "start": {"iao_charges": {"H250": 0.41, "O208": -0.78, "O244": -0.89}}, "top": {"iao_charges": {"H250": 0.4, "O208": -0.81, "O244": -0.84}}, "end": {"iao_charges": {"H250": 0.44, "O208": -0.93, "O244": -0.77}}}, "ends_in_HSE06": {"start": [{"atom": "H250", "bonds_angstrom": {"O208": 1.027}}, {"atom": "O208", "bonds_angstrom": {"H250": 1.027, "Si161": 1.712, "Si163": 1.763}, "bond_angles_degrees": [107.3, 115.4, 122.8]}, {"atom": "O244", "bonds_angstrom": {"Si160": 1.601, "Ga4": 1.838}, "bond_angles_degrees": [145.5]}], "end": [{"atom": "H250", "bonds_angstrom": {"O244": 0.963}}, {"atom": "O208", "bonds_angstrom": {"Si161": 1.616, "Si163": 1.626}, "bond_angles_degrees": [126.1]}, {"atom": "O244", "bonds_angstrom": {"H250": 0.963, "Si160": 1.685, "Ga4": 2.202}, "bond_angles_degrees": [103.5, 121.2, 133.5]}]}, "near_atoms_in_HSE06_angstrom": {"start": {"H250": [-0.83, 0.94, 0.16], "O208": [-0.27, 1.16, -0.67], "O244": [1.0, -1.14, 0.82], "Si160": [1.96, -0.84, -0.43], "Si163": [1.23, 1.91, -0.12], "O237": [-1.4, 1.25, 1.49], "O188": [2.29, 0.78, -0.37], "O194": [1.23, -1.2, -1.85], "Si161": [-1.15, 1.73, -2.03], "O218": [0.86, 2.32, 1.38], "Ga4": [0.87, -1.18, 2.65], "O193": [-2.39, 0.71, -2.2], "Si173": [-0.64, 2.66, 1.92], "Si153": [-2.88, 0.71, 1.93], "O210": [0.12, 2.12, -2.98], "O239": [1.48, 3.17, -1.04], "O191": [-1.75, 3.12, -1.54], "O223": [3.46, -1.41, -0.46], "O143": [2.59, -0.86, 3.22], "O147": [0.28, -2.87, 3.1], "O236": [-0.22, -3.29, -2.45], "O186": [-1.19, 3.86, 0.97], "Si167": [1.2, 3.34, -2.63]}, "top, those over 0.1 Å from the start": {"H250": [0.0, 0.0, 0.0], "O208": [-0.12, 0.94, -0.64], "O244": [0.79, -0.9, 0.67], "O237": [-1.44, 1.32, 1.55], "O188": [2.4, 0.79, -0.36], "Si161": [-1.08, 1.57, -1.89], "Ga4": [0.78, -1.1, 2.62], "O193": [-2.36, 0.6, -2.12], "O210": [0.12, 2.02, -2.93], "O191": [-1.62, 2.96, -1.35], "O223": [3.4, -1.51, -0.34], "O143": [2.54, -0.82, 3.12], "O147": [0.27, -2.82, 2.99], "O186": [-1.12, 3.92, 1.06]}, "end, those over 0.1 Å from the start": {"H250": [1.26, -2.72, 0.79], "O208": [-0.22, 1.12, -0.78], "O244": [1.33, -1.76, 0.8], "Si160": [2.08, -0.94, -0.47], "Si163": [1.1, 1.78, -0.1], "O237": [-1.45, 1.34, 1.57], "O188": [2.05, 0.52, 0.2], "O218": [0.76, 2.54, 1.29], "Ga4": [0.82, -1.21, 2.86], "O193": [-2.35, 0.77, -2.3], "Si173": [-0.73, 2.75, 1.89], "O210": [0.08, 2.25, -3.05], "O239": [1.81, 2.77, -1.14], "O223": [3.62, -1.21, -0.74], "O147": [0.21, -2.9, 3.01], "O186": [-1.37, 3.99, 1.04]}}, "other_routes_in_r²SCAN": ["Its top lies 0.25 eV under the given one's, and in it O208–H250 doesn't change as named."], "run_times": ["r²SCAN relaxation in our DFT code (249 atoms): 51 s on 16 vCPUs (AMD EPYC).", "r²SCAN single point with a search for lower states in our DFT code, 4 runs (249 to 250 atoms): 101 to 510 s each on 16 vCPUs (AMD EPYC, Intel Xeon).", "sketches of the reaction's routes from a model of springs, 2 runs: 3 to 6 s each on 2 vCPUs (AMD EPYC, Intel Xeon).", "searches for saddles and their ends with a learned potential, and not DFT, 2 runs (250 atoms): 27 to 29 s each on one shared H100.", "r²SCAN single point in our DFT code, 14 runs (250 atoms): 48 to 167 s each on 16 vCPUs (AMD EPYC, AMD EPYC 9755, Intel Xeon, Intel Xeon 6975P-C).", "r²SCAN relaxation of a reaction's end in our DFT code, 12 runs (250 atoms): 101 to 292 s each on 16 vCPUs (Intel Xeon).", "r²SCAN elastic band in our DFT code, 4 runs (250 atoms): 429 to 1,151 s each on 16 vCPUs (AMD EPYC, Intel Xeon).", "HSE06 relaxation in our DFT code (249 atoms): 293 s on 16 vCPUs (AMD EPYC).", "HSE06 single point with a search for lower states in our DFT code (249 atoms): 37 s on one H200.", "HSE06 relaxation of a reaction's end in our DFT code, 2 runs (250 atoms): 329 to 709 s each on 16 vCPUs (AMD EPYC, AMD EPYC 9755).", "HSE06 elastic band in our DFT code (250 atoms): 2,395 s on 32 vCPUs (AMD EPYC).", "HSE06 single point with a search for lower states in our DFT code, 3 runs (250 atoms): 703 to 1,015 s each on 32 vCPUs (AMD EPYC, Intel Xeon).", "HISS single point with a search for lower states in our DFT code, 3 runs (250 atoms): 666 to 814 s each on 32 vCPUs (AMD EPYC).", "HISS single point with a search for lower states in our DFT code (249 atoms): 61 s on one H100.", "r²SCAN displacements of hydrogen in our DFT code, 3 runs (250 atoms): 141 to 794 s each on 16 vCPUs (AMD EPYC, Intel Xeon).", "search of the reaction's routes with the learned potential PET-MAD (250 atoms): 807 s on 16 vCPUs (Intel Xeon)."]}